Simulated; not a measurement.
{"formula": "Hf3Ni4Sb2As2", "space_group": "I-42m", "property": "electric field gradients and quadrupole couplings", "method": {"name": "r²SCAN", "program": "our DFT code", "known_error": "In our tests on 74 crystals, 83 quadrupole couplings of various elements lay typically 10% from the measured ones, and within 25% four times in five, though small ones can be far off."}, "notes": ["The gradients are for atoms at rest. Vzz is the tensor's principal value of largest size. A coupling is the size of eQVzz/h, for the isotope's tabulated quadrupole moment Q (Stone, IAEA, INDC(NDS)-0833, 2021). A site's number counts its element's sites in the structure's order.", "Spin–orbit coupling is left out, which can move the gradients at and beside Hf and Sb. In our tests it moved some heavy elements' by next to nothing, and Bi's in Bi₂Se₃ by over half.", "The gradient at Ni is less sure than the known error says. In our repeats of gradients over 0.3 × 10²¹ V/m² that passed our other checks, our DFT code's and VASP's sizes differed by over a quarter at 17 of 48 sites of Ni and 12 of 44 of Ir, against 4% of all others."], "caution": "The crystal's structure or ground state is in some doubt; see the notes after the results.", "structure": {"cell": {"a": 5.969, "c": 11.409}, "sites": [["Hf", "2a", 0, 0, 0], ["Hf", "4d", 0, 0.5, 0.25], ["Ni", "8i", 0.2431, 0.2431, 0.1229], ["Sb", "4e", 0, 0, 0.2647], ["As", "4c", 0, 0.5, 0]], "relaxed_in": "r²SCAN", "starting_structure": "a calculated one from the Open Quantum Materials Database"}, "values": {"sites": {"Hf1": {"Vzz_1e21_V_per_m2": -9.62, "asymmetry": 0.0, "isotope": "177Hf", "quadrupole_coupling_size_MHz": 784, "highest_NQR_line_MHz": 168}, "Hf2": {"Vzz_1e21_V_per_m2": -1.57, "asymmetry": 0.0, "isotope": "177Hf", "quadrupole_coupling_size_MHz": 128, "highest_NQR_line_MHz": 27.4}, "Ni": {"Vzz_1e21_V_per_m2": -2.53, "asymmetry": 0.35, "isotope": "61Ni", "quadrupole_coupling_size_MHz": 9.89, "highest_NQR_line_MHz": 5.05}, "Sb": {"Vzz_1e21_V_per_m2": -9.8, "asymmetry": 0.55, "isotope": "121Sb", "quadrupole_coupling_size_MHz": 129, "highest_NQR_line_MHz": 36.7}, "As": {"Vzz_1e21_V_per_m2": -2.99, "asymmetry": 0.53, "Vzz_axis": "along c", "isotope": "75As", "quadrupole_coupling_size_MHz": 22.5, "highest_NQR_line_MHz": 11.7}}}, "ground_state": {"method": "r²SCAN", "program": "our DFT code", "energy_above_hull_meV_per_atom": 49, "magnetic_order": "none"}, "notes_on_the_results": {"notes": ["By Löwdin's projections, As's p orbital along the axis of Vzz holds 1.32 electrons, and the two across it 1.32 each on average. These counts move charge from anions to cations, so they compare only between sites with like neighbours, and to about 0.03 electron. In our tests an imbalance of under 0.2 electron followed the gradient poorly.", "The remaining notes are on the crystal's structure and ground state.", "Without spin–orbit coupling, a narrow gap in r²SCAN of a compound of Sb, Te, Hg or Tl can be too wide as well as too narrow."]}, "run_times": {"this_property": ["Our DFT code, r²SCAN single point with electric field gradients (11 atoms, 200 k-points): 23 s on 4 vCPUs (AMD EPYC).", "Our DFT code, r²SCAN single point (11 atoms, 200 k-points): 33 s on 4 vCPUs (AMD EPYC).", "Together these used 3.7 vCPU-minutes."]}}